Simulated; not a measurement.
{"material": "amorphous SiO₂/largely crystalline HfO₂ with an oxide layer of 50% Bi and 50% La", "family": "dipole layers between amorphous silica and largely crystalline hafnia", "design": {"dopant": "La", "codopant": "Bi", "share": 50}, "added_cations_1e14_per_cm2": {"Bi": 3.63, "La": 3.63}, "method": "Learned potentials made this structure. NEP89 quenched the two films, and PET-MAD relaxed them, and then, with every mass set to 25 u, melted the middle of the stack at 5000 K, held it at 3200 K for 4.5 ps, cooled it to 1400 K in 9 ps and then to 100 K, and relaxed it. r²SCAN at 500 eV (PAW, Γ point, dipole correction) then relaxed it for up to 12 steps, towards 0.12 eV/Å. Atoms tagged 0 stayed where the potentials put them, and those tagged 2 moved as one body. The undoped stacks' and crystalline oxides' values were calculated beforehand in the DFT code, with the same PAW files. A threshold shift is the vacuum step of a blank, which is the same stack with a layer of HfO₂, less this stack's.", "check_against_measurements": "This method missed its check: for six elements, differences between mean shifts were 0.32 V off, where 0.25 was allowed and predicting no change gives 0.44. That supports a large change's direction, and not its size. The other quantities are unchecked. No measured shift was compared for Bi.", "limits": "There is no silicon channel, gate metal or fixed charge, and the layer was put at the interface by hand. The potentials have no explicit long-range electrostatics. PET-MAD's energies favour large dipoles more than r²SCAN's do, so it probably exaggerates differences between layers. The slab's free faces can set its gap. The melt's height is fixed by an assumed volume for each oxide, which the added thickness mostly repeats.", "note": "This is one small glass. Its step scatters from glass to glass by 0.6 to 1.2 V, depending on the layer, so only the mean of many is a prediction. A state's shares are as the DFT code divides it among the atoms, and another division would give other shares.", "zero_of_the_shifts": "The blank only adds HfO₂ to HfO₂, which should shift nothing, yet its vacuum step lies 0.26 ± 0.05 V from that of the stack with no layer, for an unknown cause. So the zero of these shifts is unsure by about that much, and those from the blank were mostly more negative than the measured ones.", "threshold_shift_of_all_cells_V": {"mean": -0.727, "standard_error": 0.077, "cells": 128, "mean_from_the_stack_with_no_layer": -0.463}, "r2SCAN": {"vacuum_step_hafnia_less_silica_eV": -1.024, "slab_gap_eV": 3.632, "highest_filled_state_shares": {"O": 0.86, "Si": 0.01, "Hf": 0.03, "La": 0.02, "Bi": 0.08}, "lowest_empty_state_shares": {"O": 0.43, "Si": 0.0, "Hf": 0.07, "La": 0.09, "Bi": 0.4}, "threshold_shift_V": 0.25, "largest_force_left_eV_per_angstrom": 0.097, "dopants": {"Bi": {"effective_coordination_number": 3.77, "oxygen_bond_angstrom": 2.217, "share_of_its_oxygens_on_Si": 0.29, "share_of_its_oxygens_on_Hf": 0.76}, "La": {"effective_coordination_number": 5.27, "oxygen_bond_angstrom": 2.438, "share_of_its_oxygens_on_Si": 0.5, "share_of_its_oxygens_on_Hf": 0.72}}, "Si_O_Si_bridges": 42, "oxygens_on_one_Si": 12, "O_O_bonds": 0}, "structure_from_the_learned_potentials": {"cell_angstrom": [10.5, 10.5, 30.0], "elements": "O O O O O O Si O O O O Si O Si O O O O O O Si Si O O O Si O O Si Si O O Si O O O Si Si O O O Si O Si O Si O O O O O Si Si Si O O Si Si O Si O Si O Si O O O Si O O O Si O O O Hf O O O Hf Hf Hf O O O Hf Hf O O O O O O O O O O O Hf O O Hf O Hf O Hf O O Hf Hf O O Hf O O Hf Hf Hf O O O O O Hf Hf Hf O O O O O O Hf O O O Hf Hf O O Hf Hf O O O O O La O O La La O O O La O O Bi Bi O Bi O Bi", "tags": "10001101011011010100010001101011110100110100101110011000110110110010001012112222121121221212222111111221211221212112211222212111121221121112221211111111111111111111", "positions_angstrom": [[10.483, 5.485, 14.317], [0.661, 9.747, 8.371], [6.392, 0.08, 6.106], [7.056, 6.276, 7.996], [1.426, 2.331, 12.78], [6.596, 4.71, 10.112], [3.548, 4.322, 8.618], [0.618, 0.114, 13.594], [1.014, 5.761, 5.748], [9.415, 1.471, 12.136], [7.815, 8.852, 13.453], [2.032, 4.522, 6.047], [2.842, 6.783, 11.857], [7.612, 9.032, 9.809], [0.21, 8.219, 6.253], [8.674, 2.266, 9.699], [8.786, 9.761, 7.096], [3.647, 5.503, 9.692], [6.623, 9.384, 8.52], [3.448, 2.837, 9.265], [7.683, 5.137, 8.927], [1.488, 7.602, 11.541], [4.848, 4.446, 7.648], [6.923, 8.059, 6.17], [3.56, 4.6, 5.395], [9.831, 6.765, 9.546], [4.929, 5.344, 12.044], [0.083, 6.417, 8.159], [1.606, 10.126, 9.687], [8.781, 2.547, 8.12], [8.847, 8.041, 9.406], [3.126, 3.824, 14.257], [1.516, 0.146, 15.017], [1.919, 8.863, 10.644], [0.452, 0.403, 5.993], [9.917, 3.416, 16.488], [10.4, 6.648, 6.549], [6.131, 1.59, 6.673], [2.674, 4.147, 11.676], [0.149, 7.769, 15.58], [1.228, 3.154, 5.598], [2.886, 3.042, 12.855], [7.602, 1.926, 7.233], [0.953, 1.858, 6.559], [0.464, 6.763, 10.66], [5.069, 4.354, 6.042], [8.842, 5.587, 9.965], [6.664, 8.556, 11.019], [6.844, 1.399, 11.444], [2.431, 1.623, 7.168], [10.278, 2.245, 7.613], [0.5, 1.114, 12.29], [8.354, 1.25, 10.908], [3.51, 1.493, 8.361], [5.62, 2.829, 5.721], [5.017, 1.381, 7.827], [6.774, 8.002, 12.578], [6.526, 5.103, 11.71], [8.871, 6.285, 6.063], [3.504, 5.444, 11.284], [0.934, 0.648, 10.778], [7.275, 6.494, 6.404], [7.231, 6.433, 12.293], [0.782, 6.889, 14.323], [2.263, 4.556, 7.659], [8.531, 4.134, 7.988], [8.501, 10.294, 10.27], [10.399, 9.663, 6.925], [6.222, 5.468, 5.649], [3.064, 0.186, 9.17], [0.783, 7.806, 12.976], [7.186, 9.444, 6.985], [0.556, 1.248, 20.96], [4.04, 10.22, 24.593], [0.662, 9.196, 19.908], [0.596, 0.024, 18.27], [9.277, 2.573, 22.591], [7.537, 7.779, 24.547], [7.542, 10.222, 24.595], [5.788, 3.82, 24.175], [6.062, 2.577, 20.393], [7.539, 1.162, 23.07], [9.351, 5.945, 19.318], [0.868, 6.591, 20.937], [4.038, 2.527, 24.542], [8.289, 2.428, 17.214], [4.043, 6.407, 23.069], [9.29, 0.043, 22.781], [5.3, 8.044, 13.316], [4.037, 4.97, 24.601], [7.858, 7.176, 17.926], [2.283, 2.566, 22.59], [0.543, 4.966, 24.605], [9.285, 7.82, 22.59], [5.792, 0.044, 22.778], [6.214, 1.679, 18.62], [2.443, 6.89, 18.767], [2.3, 6.595, 14.869], [0.743, 5.416, 19.351], [5.516, 6.677, 18.736], [3.675, 4.752, 16.927], [5.792, 9.072, 24.167], [5.786, 2.57, 22.587], [2.069, 7.656, 16.716], [7.538, 4.971, 24.605], [9.291, 2.279, 20.496], [6.174, 9.168, 19.042], [0.533, 2.524, 24.546], [9.287, 3.821, 24.18], [6.152, 7.804, 17.06], [5.791, 5.291, 22.785], [9.413, 1.487, 18.627], [7.54, 6.41, 23.075], [2.11, 9.365, 17.725], [4.124, 7.78, 16.419], [2.293, 9.069, 24.168], [0.544, 6.404, 23.073], [3.965, 5.366, 18.758], [2.283, 9.217, 15.089], [2.299, 7.816, 22.583], [7.532, 2.528, 24.548], [4.047, 7.777, 24.541], [9.291, 5.294, 22.793], [2.224, 8.099, 20.475], [4.039, 1.158, 23.068], [7.334, 5.403, 19.124], [7.907, 1.364, 15.667], [7.557, 1.266, 21.0], [5.464, 4.327, 19.628], [0.548, 7.775, 24.539], [7.201, 6.685, 20.822], [2.291, 5.288, 22.783], [9.29, 9.073, 24.173], [7.864, 3.702, 20.19], [0.833, 5.709, 17.268], [0.541, 10.216, 24.598], [5.532, 7.852, 20.498], [2.102, 2.443, 20.335], [3.975, 6.637, 20.908], [2.288, 0.04, 22.779], [0.539, 1.156, 23.072], [2.289, 3.82, 24.175], [0.273, 3.634, 20.126], [5.792, 7.819, 22.583], [2.708, 1.23, 15.145], [6.918, 3.93, 12.757], [1.932, 1.657, 18.517], [4.536, 5.832, 14.726], [6.431, 6.462, 15.695], [7.492, 4.242, 17.461], [1.874, 3.308, 16.206], [8.762, 9.728, 15.376], [4.097, 1.657, 20.64], [3.912, 9.251, 20.373], [0.406, 0.453, 16.171], [4.507, 9.664, 14.72], [9.492, 9.348, 17.774], [2.578, 4.272, 19.648], [4.638, 0.151, 18.735], [6.175, 2.079, 13.238], [6.323, 9.516, 16.071], [9.37, 5.531, 16.194], [4.159, 2.063, 12.546], [8.95, 8.256, 19.527]]}, "structure_after_r2SCAN": {"cell_angstrom": [10.5, 10.5, 30.0], "elements": "O O O O O O Si O O O O Si O Si O O O O O O Si Si O O O Si O O Si Si O O Si O O O Si Si O O O Si O Si O Si O O O O O Si Si Si O O Si Si O Si O Si O Si O O O Si O O O Si O O O Hf O O O Hf Hf Hf O O O Hf Hf O O O O O O O O O O O Hf O O Hf O Hf O Hf O O Hf Hf O O Hf O O Hf Hf Hf O O O O O Hf Hf Hf O O O O O O Hf O O O Hf Hf O O Hf Hf O O O O O La O O La La O O O La O O Bi Bi O Bi O Bi", "tags": "10001101011011010100010001101011110100110100101110011000110110110010001012112222121121221212222111111221211221212112211222212111121221121112221211111111111111111111", "positions_angstrom": [[10.322, 5.569, 14.066], [0.661, 9.747, 8.371], [6.392, 0.08, 6.106], [7.056, 6.276, 7.996], [1.386, 2.368, 12.712], [6.597, 4.685, 10.095], [3.548, 4.322, 8.618], [0.588, 0.12, 13.473], [1.014, 5.761, 5.748], [9.388, 1.525, 12.102], [7.76, 8.864, 13.348], [2.032, 4.522, 6.047], [2.85, 6.788, 11.837], [7.618, 9.031, 9.793], [0.21, 8.219, 6.253], [8.637, 2.256, 9.687], [8.786, 9.761, 7.096], [3.652, 5.536, 9.655], [6.623, 9.384, 8.52], [3.448, 2.837, 9.265], [7.683, 5.137, 8.927], [1.503, 7.604, 11.471], [4.848, 4.446, 7.648], [6.923, 8.059, 6.17], [3.56, 4.6, 5.395], [9.832, 6.763, 9.54], [4.924, 5.317, 12.003], [0.083, 6.417, 8.159], [1.606, 10.134, 9.665], [8.781, 2.547, 8.12], [8.867, 8.052, 9.394], [3.12, 3.823, 14.162], [1.453, 0.172, 14.897], [1.941, 8.866, 10.596], [0.452, 0.403, 5.993], [9.824, 3.467, 16.276], [10.4, 6.648, 6.549], [6.131, 1.59, 6.673], [2.662, 4.154, 11.605], [0.037, 7.808, 15.415], [1.228, 3.154, 5.598], [2.87, 3.033, 12.772], [7.602, 1.926, 7.233], [0.953, 1.858, 6.559], [0.508, 6.722, 10.605], [5.069, 4.354, 6.042], [8.834, 5.6, 9.965], [6.626, 8.521, 10.942], [6.811, 1.393, 11.46], [2.431, 1.623, 7.168], [10.278, 2.245, 7.613], [0.464, 1.157, 12.212], [8.312, 1.257, 10.906], [3.51, 1.493, 8.361], [5.62, 2.829, 5.721], [5.017, 1.381, 7.827], [6.726, 7.99, 12.496], [6.528, 5.089, 11.687], [8.871, 6.285, 6.063], [3.502, 5.451, 11.242], [0.909, 0.665, 10.72], [7.275, 6.494, 6.404], [7.21, 6.435, 12.246], [0.667, 6.93, 14.157], [2.263, 4.556, 7.659], [8.531, 4.134, 7.988], [8.484, 10.29, 10.296], [10.399, 9.663, 6.925], [6.222, 5.468, 5.649], [3.064, 0.186, 9.17], [0.74, 7.892, 12.851], [7.186, 9.444, 6.985], [0.448, 1.261, 20.66], [3.932, 10.237, 24.309], [0.514, 9.239, 19.766], [0.476, 0.062, 18.13], [9.168, 2.591, 22.307], [7.428, 7.797, 24.263], [7.434, 10.24, 24.311], [5.679, 3.838, 23.891], [5.957, 2.593, 20.117], [7.431, 1.18, 22.786], [9.24, 5.937, 19.064], [0.754, 6.627, 20.668], [3.93, 2.544, 24.258], [8.195, 2.496, 16.956], [3.934, 6.425, 22.785], [9.181, 0.061, 22.497], [5.234, 8.049, 13.173], [3.929, 4.988, 24.317], [7.766, 7.224, 17.694], [2.174, 2.584, 22.306], [0.434, 4.984, 24.321], [9.176, 7.838, 22.306], [5.683, 0.062, 22.494], [6.074, 1.712, 18.342], [2.325, 6.905, 18.538], [2.17, 6.605, 14.713], [0.638, 5.436, 19.104], [5.423, 6.718, 18.486], [3.591, 4.808, 16.753], [5.684, 9.09, 23.883], [5.677, 2.588, 22.303], [1.982, 7.692, 16.535], [7.429, 4.989, 24.321], [9.181, 2.311, 20.22], [6.07, 9.219, 18.796], [0.424, 2.542, 24.262], [9.178, 3.839, 23.896], [6.052, 7.862, 16.831], [5.683, 5.309, 22.501], [9.303, 1.524, 18.36], [7.431, 6.428, 22.791], [1.99, 9.367, 17.626], [4.035, 7.813, 16.235], [2.185, 9.086, 23.884], [0.435, 6.422, 22.789], [3.869, 5.413, 18.582], [2.204, 9.241, 14.983], [2.19, 7.834, 22.299], [7.424, 2.546, 24.264], [3.938, 7.795, 24.257], [9.183, 5.312, 22.509], [2.109, 8.148, 20.206], [3.931, 1.176, 22.784], [7.222, 5.429, 18.853], [7.826, 1.451, 15.393], [7.452, 1.285, 20.719], [5.374, 4.364, 19.406], [0.44, 7.793, 24.256], [7.1, 6.713, 20.556], [2.183, 5.306, 22.499], [9.182, 9.091, 23.889], [7.763, 3.712, 19.883], [0.726, 5.721, 17.035], [0.432, 10.233, 24.314], [5.426, 7.895, 20.234], [1.995, 2.479, 20.085], [3.876, 6.661, 20.63], [2.179, 0.058, 22.495], [0.43, 1.174, 22.788], [2.18, 3.838, 23.891], [0.174, 3.657, 19.882], [5.684, 7.837, 22.299], [2.656, 1.24, 15.013], [6.936, 3.941, 12.749], [1.844, 1.704, 18.26], [4.433, 5.879, 14.56], [6.361, 6.534, 15.47], [7.351, 4.284, 17.18], [1.805, 3.319, 16.078], [8.702, 9.765, 15.226], [3.995, 1.668, 20.36], [3.811, 9.286, 20.134], [0.334, 0.488, 16.029], [4.412, 9.716, 14.493], [9.405, 9.377, 17.596], [2.472, 4.293, 19.41], [4.515, 0.182, 18.47], [6.14, 2.116, 13.244], [6.214, 9.596, 15.869], [9.262, 5.58, 15.965], [4.119, 2.036, 12.475], [8.853, 8.243, 19.332]]}, "run_times": ["melt and quench of 2 cells with the learned potential PET-MAD, 64 runs (164 atoms): 2,328 to 7,603 s each on 4 vCPUs (AMD EPYC, Intel Xeon).", "r²SCAN relaxation, 128 runs (164 atoms): 131 to 1,027 s each on 16 vCPUs (AMD EPYC, Intel Xeon).", "HSE06 single point, 4 runs (164 atoms): 417 to 1,067 s each on 16 vCPUs (AMD EPYC, Intel Xeon)."]}